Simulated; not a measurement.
{"formula": "ErLuAg2O4", "space_group": "P-3m1", "property": "relaxed structure and formation energy", "method": {"name": "r²SCAN", "program": "our DFT code", "known_error": "On compounds of trivalent lanthanides with 4f in the core in our tests, it missed measured volumes by 1.5% and five formation enthalpies by 0.1 eV per atom on average. Its competing phases and elements may have used any of our builds. Put on one zero, their energies agreed within 0.13 meV per atom in nine of ten, but about one magnetic run in fifty ended in another state."}, "notes": ["A learned potential took the relaxation's first steps, and DFT finished it. No distortion of lower symmetry was looked for, except any that an order of spins or orbitals brings, so the crystal may be unstable against one.", "The hull is built from a list of measured and predicted phases of these elements, in the same method. Most of those were relaxed by a learned potential and then loosely by DFT, which in a few left the potential's cell as it was.", "A label such as O1 counts that element's sites, in the structure's order.", "Our list of phases has no other structure of this formula, so none was compared.", "Er is calculated as trivalent, with its 4f electrons held in the core, so their moment and levels are left out. Its PAW file is pslibrary's, regenerated with an added f projector that was set by agreement with VASP.", "Holding 4f in the core leaves false steps in formation energy from one lanthanide to the next. In our tests against measurement, and relative to La₂O₃, the sesquioxides in plain r²SCAN are bound too weakly by 0.4 eV for each Pr, 0.25 for Nd and 0.1 for Sm, and too strongly by up to 0.1 for Tb to Er and 0.2 for Tm. Gd's and Lu's, with 4f in the valence, are 0.15 and 0.2 too weak on that scale. The steps are smaller in alloys. The energy above the hull mostly cancels these steps. A frozen 4f shell overstates the lanthanides' contraction. In our r²SCAN tests against measured cells, insulators' volumes were typically 2% too large with Pr or Nd and 1 to 2% too small with Dy to Tm, against 0.5% too large with Y, La or Lu.", "r²SCAN puts Cu's and Ag's filled d levels too high, so such a compound's gap is typically 0.8 to 1.5 eV too narrow, and can close."], "structure": {"cell": {"a": 3.424, "c": 12.437}, "sites": [["Ag", "2d", "1/3", "2/3", 0.2505], ["Er", "1a", 0, 0, 0], ["Lu", "1b", 0, 0, 0.5], ["O", "2d", "1/3", "2/3", 0.0846], ["O", "2d", "1/3", "2/3", 0.4166]], "relaxed_in": "r²SCAN", "before_relaxation": {"source": "a calculated one from the Open Quantum Materials Database", "space_group": "P-3m1", "cell": {"a": 3.403, "c": 12.497}, "sites": [["Ag", "2d", "1/3", "2/3", 0.2515], ["Er", "1a", 0, 0, 0], ["Lu", "1b", 0, 0, 0.5], ["O", "2d", "1/3", "2/3", 0.0855], ["O", "2d", "1/3", "2/3", 0.4177]]}}, "values": {"formation_energy_eV_per_atom": -2.507, "energy_above_hull_meV_per_atom": 1, "band_gap_eV": 2.63, "gap_is_direct": false, "least_direct_gap_eV": 2.88, "density_g_per_cm3": 8.18, "volume_Å3_per_atom": 15.78, "magnetic_order_without_4f_moments": "none", "dimensions_of_bonding": 3, "is_polar": false, "nearest_neighbours_Å": {"Ag–O": 2.06, "Lu–O": 2.23, "Er–O": 2.24}, "neighbours": {"Ag": "2 O at 2.06 and 2.07 Å (180° apart)", "Er": "6 O at 2.24 Å [ErO₆ octahedron, angles 80 to 100°]", "Lu": "6 O at 2.23 Å [LuO₆ octahedron, angles 80 to 100°]", "O1": "1 Ag at 2.06 Å and 3 Er at 2.24 Å", "O2": "1 Ag at 2.07 Å and 3 Lu at 2.23 Å"}, "shortest_distances_of_other_pairs_Å": {"Ag–Ag": 3.42, "Er–Er": 3.42, "Lu–Lu": 3.42, "Ag–Lu": 3.68, "Ag–Er": 3.69}, "lowest_mixture_of_other_formulas": [{"formula": "ErAgO2", "space_group": "P6_3/mmc", "share_of_atoms": 0.5, "formation_energy_eV_per_atom": -2.544, "structure_is_by_analogy": true}, {"formula": "LuAgO2", "space_group": "R-3m", "share_of_atoms": 0.5, "formation_energy_eV_per_atom": -2.472, "structure_is_from": "the Materials Project"}], "energy_above_that_mixture_meV_per_atom": 1}, "notes_on_the_results": {"notes": ["Through its 6 O, Er shares edges with 6 Er. Through its 6 O, Lu shares edges with 6 Lu. That count leaves out Ag.", "The formation energy is relative to fcc Ag, hcp Er (taken without spin, though weak 5d moments would lower that metal by about 20 meV per atom in r²SCAN with 4f frozen), hcp Lu (ferromagnetic in r²SCAN, unlike the real metal; the moments lower that metal by about 25 meV per Lu atom) and O₂ molecules.", "No moments survive from a start with parallel spins.", "The band gap is indirect, from M to Γ. The least direct gap lies at Γ."]}, "run_times": {"relaxation_and_ground_state": ["The learned potential PET-OMat, first guess at the structure, which DFT may not use (8 atoms): 16 s on 4 vCPUs (AMD EPYC).", "Our DFT code, r²SCAN single point, 2 runs (8 atoms): 11 s (98 k-points, spin-polarised) and 13 s (363 k-points) on 4 vCPUs (Intel Xeon).", "Our DFT code, r²SCAN relaxation (8 atoms, 98 k-points, 5 steps): 12 s on 4 vCPUs (Intel Xeon).", "Our DFT code, r²SCAN single point with band energies, 2 runs (8 atoms, 98 k-points): 10 s (bands at 11 k-points) and 20 s (bands at 70 k-points) on 4 vCPUs (Intel Xeon).", "Together these used 5.5 vCPU-minutes."]}}